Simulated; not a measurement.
{"formula": "RbBiGeS4", "space_group": "P2_1/c", "property": "an insulator's band gap by Slater's half-occupation idea, a semilocal stand-in for GW", "method": {"name": "the DFT-1/2 method, starting from the crystal as relaxed in r²SCAN+rVV10", "program": "VASP 6.6.1; Quantum ESPRESSO 7.5 for the free atoms' tabulated potentials", "run_in": "PBEsol-1/2", "in_general": "Ferreira, Marques and Teles's method (2008) adds to PBEsol the change in an atom's potential on losing half an electron, cut off to give the widest gap. It is self-consistent, without spin–orbit coupling. Against Tran and Blaha's measured gaps (2017), ours average 0.3 eV too wide for 32 semiconductors (at worst 1.0), and too narrow for five wide-gap oxides (0.5), seven wide-gap halides (1.0), and copper(I) oxide and halides (0.9). Quantum ESPRESSO's atomic code gives that change in the potential, and VASP the levels. Our own scripts trim the change, add it to the PAW data, choose the shells and radii, and find the band edges.", "caveats": ["Its base functional and its rule for d shells were kept here partly because the alternatives overshot measured gaps further, and this crystal may have been among those compared."]}, "caution": "Some of these results are doubtful; see the notes after them.", "structure": {"cell": {"a": 6.57, "b": 6.784, "c": 17.804, "beta": 108.32}, "sites": [["Rb", "4e", 0.225, 0.2505, 0.466], ["Bi", "4e", 0.2626, 0.2052, 0.2205], ["Ge", "4e", 0.2936, 0.7306, 0.8413], ["S", "4e", 0.0859, 0.7527, 0.4167], ["S", "4e", 0.0858, 0.6734, 0.7174], ["S", "4e", 0.4735, 0.5124, 0.1355], ["S", "4e", 0.5025, 0.0037, 0.1445]], "relaxed_in": "r²SCAN+rVV10", "starting_structure": "a measured one from the Crystallography Open Database"}, "values": {"band_gap_in_PBEsol-1/2_in_eV": 2.82, "excess_of_the_least_direct_gap_over_the_band_gap_in_PBEsol-1/2_in_eV": 0.14}, "notes_on_the_results": {"notes": ["Band gap in PBEsol-1/2, by VASP, on the structure that r²SCAN+rVV10 gave: 2.82 eV, indirect, from a point near k = (0.23, 0.19, −0.48) to the zone-boundary point k = (0.5, 0, 0). The least direct gap is 2.95 eV, at the zone-boundary point k = (0.5, 0, 0). Here k is in the reciprocal axes of the conventional cell.", "In plain PBEsol, the valence top's projection on the atoms' orbitals is 90% S p. Half an electron was taken from S 3p.", "The radius was scanned on a coarser k-mesh, where plain PBEsol gives a gap of 1.77 eV. With S 3p's potential cut off at 1.57, 1.83 and 2.14 Å, the gap is 2.70, 2.82 and 2.69 eV, so 1.83 Å was taken.", "With the correction, the projection is 83% S p and 14% Bi s at the valence top, and 42% Bi p, 26% S p and 18% Ge s at the conduction bottom. The tin and lead chalcogenides that we tested have such a top too, and their gaps came out too wide by about 0.6 eV or more, partly for want of spin–orbit coupling.", "Band gap in r²SCAN+rVV10 itself, by our DFT code in the ground state: 2.11 eV, indirect, from a point near k = (0.21, 0.17, −0.46) to the zone-boundary point k = (0.5, 0, 0)."], "on_the_method": {"caveats": ["With the correction, the projection is 83% S p and 14% Bi s at the valence top, and 42% Bi p, 26% S p and 18% Ge s at the conduction bottom. The tin and lead chalcogenides that we tested have such a top too, and their gaps came out too wide by about 0.6 eV or more, partly for want of spin–orbit coupling."]}}, "run_times": {"this_calculation": ["VASP, PBEsol-1/2 ground state and band-edge search, with the coarser runs that choose the correction (28 atoms, 12 k-points): 46 min on 16 vCPUs (AMD EPYC)."]}}